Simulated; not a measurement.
{"formula": "Sr2YAlS5", "space_group": "Cmc2_1", "property": "Pockels effect", "method": {"name": "r²SCAN perturbation theory for χ⁽²⁾, the Raman tensors, the Born charges and the vibrations at Γ, in a clamped cell at 0 K and at low optical frequency", "program": "The DFT code, with our own scripts for combining those by Veithen, Gonze and Ghosez's formula", "known_error": "In our tests on ten bulk crystals with gaps over 1.5 eV in r²SCAN, a main entry was typically 16% from the measured one and 0.6 to 1.3 times it, but three or four times off against films of AlN and GaN, and other entries were rougher."}, "notes": ["r is in Voigt's notation, with x, y and z along a, b and c. Symmetry gives the entries that aren't listed, and all change sign in the inverted crystal.", "Each largest value is over all polarisations of the light and directions of the field. The field's sense, which isn't given, is the one that makes r positive, and its parts' signs follow that.", "A field E changes the refractive index n by −n³rE/2.", "The remaining notes are on the crystal's structure and ground state.", "The gap in r²SCAN is typically 20 to 30% too narrow, by our tests."], "values": {"largest_r_pm_per_V": 1.64, "largest_n3r_pm_per_V": 17.1, "largest_n3r_over_the_permittivity_along_the_field_pm_per_V": 1.4, "of_the_largest_r": {"light_polarised": "at θ = 51° from z and φ = 90° from x", "field": "at θ = 47° from z and φ = 90° from x", "electrons_part_pm_per_V": 0.73, "ions_part_pm_per_V": 0.9, "clamped_permittivity_along_the_field": 12.2, "vibrations_that_give_most": [{"frequency_cm-1": 54, "part_pm_per_V": 0.45, "kinetic_energy": "39% on S, 32% on Sr and 23% on Y"}]}, "r_pm_per_V": {"r23": -1.33, "r42": -1.22, "r33": -0.81, "r51": 0.48, "r13": 0.44}, "electrons_parts_pm_per_V": {"r23": -0.57, "r42": -0.58, "r33": -0.3, "r51": 0.47, "r13": 0.44}, "ions_parts_pm_per_V": {"r23": -0.76, "r42": -0.63, "r33": -0.51, "r51": 0.02, "r13": 0.0}, "refractive_indices_for_light_polarised": {"along a": 2.237, "along b": 2.192, "along c": 2.172}}, "structure": {"cell": {"a": 3.943, "b": 17.657, "c": 12.423}, "sites": [["Sr", "4a", 0, 0.1146, 0], ["Sr", "4a", 0, 0.1262, 0.3548], ["Y", "4a", 0, 0.2066, 0.6523], ["Al", "4a", 0, 0.4437, 0.253], ["S", "4a", 0, 0.0427, 0.6549], ["S", "4a", 0, 0.2935, 0.0056], ["S", "4a", 0, 0.3196, 0.3066], ["S", "4a", 0, 0.3547, 0.6745], ["S", "4a", 0, 0.4975, 0.9086]], "relaxed_in": "r²SCAN", "starting_structure": "a calculated one from the Alexandria database"}, "ground_state": {"method": "r²SCAN", "program": "dft", "energy_above_hull_meV_per_atom": 20, "magnetic_order": "none"}, "notes_on_the_results": {"notes": ["The electrons' response keeps r²SCAN's own gap, which is about 2.6 eV on its k-mesh, though a mesh can miss the band edges. The cell is clamped, as above its acoustic resonances, so the part that a piezoelectric strain adds is left out.", "The product n³r is largest for about the same light and field as r.", "The ratio of n³r to the clamped permittivity along the field is largest for about the same light and field as r."]}, "run_times": {"this_property": ["r²SCAN DFPT Raman tensors and χ⁽²⁾ with their ground state (18 atoms, 24 k-points, further k-points of its own for the field's response): 3.6 min on 16 vCPUs (AMD EPYC).", "r²SCAN DFPT Γ-point phonons, permittivity and Born charges with their ground state (18 atoms, 40 k-points, further k-points of its own for the field's response): 80 s on 16 vCPUs (AMD EPYC).", "Together these used 79 vCPU-minutes."]}}